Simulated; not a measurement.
{"series": "Exchange of hydroxide, oxide or water for Cl⁻, and a proton, to give Ti(IV) with n × chloride, at a net charge of −2", "what_changes": "the number of ligands, n", "about": "These values are gathered from the members' own records, and the series may have further members that aren't given here. A pair of members is compared in the methods that have both. The methods disagree on it if two put it in opposite orders, each by more than any stated margin, and it's otherwise too close to tell if one is within that margin. Signs are counted likewise. A percentage is null where the mean size is within the margin. Agreement between methods doesn't show that they're right.", "quantities": [{"quantity": "log₁₀ K of exchange, with 12 outer waters", "methods_and_checks": ["Single points in def2-TZVPD and SMD water, with any CCSD(T) in a local approximation (DLPNO) and near its basis limit, on B3LYP-D4's structures and vibrations of the lowest forms that a learned potential proposed, at 25 °C. Any CCSD(T) has ωB97M-V's outer waters. All methods share their arrangements, which scatter by about 6 kJ/mol a solute, so small differences between members may be chance. We found too few measured constants of this sort to check it. As a rough guide, this is the check of our binding constants. Against 553 binding constants that were measured, or follow from measured constants, ωB97M-V's values with 12 outer waters were 2.5 powers of ten off on average (50% of their mean size), with a mean error of +1.8.", {"for": ["n = 1"], "about": "The local approximation can err more for a metal's oxo ions than for other species. On seven such reactions it was within 0.04 eV of canonical CCSD(T) for four, and off by 1.0, 2.2 and 2.3 powers of ten for the rest, the last being for HMnO₄'s pKa with no outer waters, which it puts at −2.0 against the canonical −4.3 (about 50% off)."}], "members": [{"member": "n = 1", "note": "[TiO(OH)₄]²⁻ + Cl⁻ + H⁺ ⇌ [TiO₂Cl(OH)]²⁻ + 2 H₂O.", "ωB97M-V": 0.2, "PBE0-D3(BJ)": 2.5, "r²SCAN-D4": 0.5, "CCSD(T)": 3.3}, {"member": "n = 2", "note": "[TiO₂Cl(OH)]²⁻ + Cl⁻ + H₂O + H⁺ ⇌ [TiOCl₂(OH)₂(H₂O)]²⁻. Its record lists a doubt.", "ωB97M-V": 8.1, "PBE0-D3(BJ)": 2.8, "r²SCAN-D4": 3.7}, {"member": "n = 3", "note": "[TiOCl₂(OH)₂(H₂O)]²⁻ + Cl⁻ + H⁺ ⇌ [TiOCl₃(OH)]²⁻ + 2 H₂O. Its record lists a doubt.", "ωB97M-V": -0.3, "PBE0-D3(BJ)": 0.6, "r²SCAN-D4": -2.1}, {"member": "n = 4", "note": "[TiOCl₃(OH)]²⁻ + Cl⁻ + H⁺ ⇌ [TiOCl₄(H₂O)]²⁻.", "ωB97M-V": 1.2, "PBE0-D3(BJ)": -1.6, "r²SCAN-D4": -1.6}], "agreement": {"margin": 0.5, "all methods": {"on_each_member's_sign": {"agree": 1, "disagree": 2, "too_close_to_tell": 1}, "on_each_pair's_order": {"agree": 2, "disagree": 2, "too_close_to_tell": 2}}, "PBE0-D3(BJ) against ωB97M-V": {"on_each_member's_sign": {"agree": 1, "disagree": 1, "too_close_to_tell": 2}, "on_each_pair's_order": {"agree": 2, "disagree": 2, "too_close_to_tell": 2}, "mean_difference": -1.23, "mean_absolute_difference_as_percent_of_the_mean_size": 115.3, "mean_absolute_difference_in_changes_between_members_as_percent_of_their_mean_size": 101.1}, "r²SCAN-D4 against ωB97M-V": {"on_each_member's_sign": {"agree": 1, "disagree": 1, "too_close_to_tell": 2}, "on_each_pair's_order": {"agree": 3, "disagree": 1, "too_close_to_tell": 2}, "mean_difference": -2.17, "mean_absolute_difference_as_percent_of_the_mean_size": 94.9, "mean_absolute_difference_in_changes_between_members_as_percent_of_their_mean_size": 57.6}}}, {"quantity": "log₁₀ K of exchange, with no outer waters", "methods_and_checks": ["Single points in def2-TZVPD and SMD water, with any CCSD(T) in a local approximation (DLPNO) and near its basis limit, on B3LYP-D4's structures and vibrations of the lowest forms that a learned potential proposed, at 25 °C. Each species' form was chosen by ωB97M-V, allowing for outer waters, and so needn't be its lowest without them, or in another method. We found too few measured constants of this sort to check it. As a rough guide, this is the check of our binding constants. Against 553 binding constants that were measured, or follow from measured constants, ωB97M-V's values with no outer waters were 9.3 powers of ten off on average (185% of their mean size), with a mean error of +9.3.", "The local approximation can err more for a metal's oxo ions than for other species. On seven such reactions it was within 0.04 eV of canonical CCSD(T) for four, and off by 1.0, 2.2 and 2.3 powers of ten for the rest, the last being for HMnO₄'s pKa with no outer waters, which it puts at −2.0 against the canonical −4.3 (about 50% off)."], "members": [{"member": "n = 1", "note": "[TiO(OH)₄]²⁻ + Cl⁻ + H⁺ ⇌ [TiO₂Cl(OH)]²⁻ + 2 H₂O.", "ωB97M-V": 8.1, "PBE0-D3(BJ)": 12.6, "r²SCAN-D4": 10.6, "LC-ωPBE-D3(BJ)": 12.4, "CCSD(T)": 12.9}, {"member": "n = 2", "note": "[TiO₂Cl(OH)]²⁻ + Cl⁻ + H⁺ ⇌ [TiOCl₂(OH)₂]²⁻. Its record lists a doubt.", "ωB97M-V": 16.1, "PBE0-D3(BJ)": 18.2, "r²SCAN-D4": 17.5, "LC-ωPBE-D3(BJ)": 18.6, "CCSD(T)": 19.0}, {"member": "n = 3", "note": "[TiOCl₂(OH)₂]²⁻ + Cl⁻ + H⁺ ⇌ [TiOCl₃(OH)]²⁻ + H₂O. Its record lists a doubt.", "ωB97M-V": 8.6, "r²SCAN-D4": 10.6, "LC-ωPBE-D3(BJ)": 12.0, "CCSD(T)": 12.8}, {"member": "n = 4", "note": "[TiOCl₃(OH)]²⁻ + Cl⁻ + H⁺ ⇌ [TiOCl₄]²⁻ + H₂O.", "ωB97M-V": 7.2, "PBE0-D3(BJ)": 10.7, "r²SCAN-D4": 9.2, "LC-ωPBE-D3(BJ)": 10.6}]}, {"quantity": "the product's shortest bond from the centre to that ligand, in Å", "methods_and_checks": ["B3LYP-D4 in C-PCM water, with no outer waters. Each species' form was chosen by ωB97M-V, allowing for outer waters, and so needn't be its lowest without them, or in another method."], "members": [{"member": "n = 1", "note": "In [TiO₂Cl(OH)]²⁻.", "B3LYP-D4": 2.389}, {"member": "n = 2", "note": "In [TiOCl₂(OH)₂]²⁻.", "B3LYP-D4": 2.433}, {"member": "n = 3", "note": "In [TiOCl₃(OH)]²⁻.", "B3LYP-D4": 2.417}, {"member": "n = 4", "note": "In [TiOCl₄]²⁻.", "B3LYP-D4": 2.413}]}]}